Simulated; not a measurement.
{"formula": "Sc2Pd", "space_group": "Pnma", "property": "Bader charges", "method": {"name": "r²SCAN, with Bader's analysis of the density", "program": "our DFT code", "known_error": "In our tests on over 100 crystals, our DFT code's and VASP's mean charges of an element differed by 0.01 e in the median, and by about 0.3 e at most, in perchlorates, where our DFT code's match a calculation with all the electrons."}, "notes": ["A Bader charge is not an oxidation state: in a salt it's usually smaller, and in an alloy it also counts how the atoms share the space.", "Our own script averages the atoms' charges, and gives any maximum of the density on a bond between two like atoms of a non-metal or metalloid to those atoms.", "Electrons between the atoms, as in an electride, count as an atom's unless the density has a maximum there."], "values": {"mean_charges_e": {"Sc": 1.4, "Pd": -2.81}, "mean_basin_volumes_Å3": {"Sc": 13.0, "Pd": 35.4}}, "structure": {"cell": {"a": 6.518, "b": 4.586, "c": 8.214}, "sites": [["Sc", "4c", 0.0163, 0.25, 0.1785], ["Sc", "4c", 0.1492, 0.25, 0.5791], ["Pd", "4c", 0.2383, 0.25, 0.9048]], "relaxed_in": "r²SCAN", "starting_structure": "a calculated one from the Open Quantum Materials Database"}, "ground_state": {"method": "r²SCAN", "program": "our DFT code", "energy_above_hull_meV_per_atom": 16, "magnetic_order": "none"}, "notes_on_the_results": {"notes": ["The remaining notes are on the crystal's structure and ground state.", "The crystal lies 16 meV per atom above another structure of this formula, one from the Materials Project in space group Fd-3m."]}, "run_times": {"this_property": ["Our DFT code, r²SCAN single point with Bader charges (12 atoms, 360 k-points): 22 s on 16 vCPUs (Intel Xeon)."]}}